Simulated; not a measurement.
{"material": "amorphous SiO₂/largely crystalline HfO₂ with an oxide layer of 50% Tb and 50% Zr", "family": "dipole layers between amorphous silica and largely crystalline hafnia", "design": {"dopant": "Zr", "codopant": "Tb", "share": 50}, "added_cations_1e14_per_cm2": {"Tb": 3.63, "Zr": 3.63}, "method": "Learned potentials made this structure. NEP89 quenched the two films, and PET-MAD relaxed them, and then, with every mass set to 25 u, melted the middle of the stack at 5000 K, held it at 3200 K for 4.5 ps, cooled it to 1400 K in 9 ps and then to 100 K, and relaxed it. r²SCAN in our DFT code at 500 eV (PAW, Γ point, dipole correction) then relaxed it for up to 12 steps, towards 0.12 eV/Å. Atoms tagged 0 stayed where the potentials put them, and those tagged 2 moved as one body. The undoped stacks' and crystalline oxides' values were calculated beforehand in our DFT code, with the same PAW files. A threshold shift is the vacuum step of a blank, which is the same stack with a layer of HfO₂, less this stack's. The learned potential is poor for open 4f shells, so it melted Y in place of Tb, and only the DFT relaxation tells the two apart. There Tb is trivalent, with its 4f electrons held in the core, so their levels are left out of the gap.", "check_against_measurements": "This method missed its check: for six elements, differences between mean shifts were 0.32 V off, where 0.25 was allowed and predicting no change gives 0.44. That supports a large change's direction, and not its size. The other quantities are unchecked. No measured shift was compared for Tb. No measured shift was compared for Zr.", "limits": "There is no silicon channel, gate metal or fixed charge, and the layer was put at the interface by hand. The potentials have no explicit long-range electrostatics. PET-MAD's energies favour large dipoles more than r²SCAN's do, so it probably exaggerates differences between layers. The slab's free faces can set its gap. The melt's height is fixed by an assumed volume for each oxide, which the added thickness mostly repeats.", "note": "This is one small glass. Its step scatters from glass to glass by 0.6 to 1.2 V, depending on the layer, so only the mean of many is a prediction. A state's shares are as our DFT code divides it among the atoms, and another division would give other shares.", "caution": "Some of these results are doubtful; see the notes after them.", "zero_of_the_shifts": "The blank only adds HfO₂ to HfO₂, which should shift nothing, yet its vacuum step lies 0.26 ± 0.05 V from that of the stack with no layer, for an unknown cause. So the zero of these shifts is unsure by about that much, and those from the blank were mostly more negative than the measured ones.", "threshold_shift_of_all_cells_V": {"mean": -0.348, "standard_error": 0.06, "cells": 125, "mean_from_the_stack_with_no_layer": -0.085}, "r2SCAN": {"vacuum_step_hafnia_less_silica_eV": -2.021, "slab_gap_eV": 3.938, "highest_filled_state_shares": {"O": 0.95, "Si": 0.03, "Hf": 0.0, "Zr": 0.01, "Tb": 0.0}, "lowest_empty_state_shares": {"O": 0.4, "Si": 0.0, "Hf": 0.6, "Zr": 0.0, "Tb": 0.0}, "threshold_shift_V": 0.471, "largest_force_left_eV_per_angstrom": 0.062, "dopants": {"Tb": {"effective_coordination_number": 5.58, "oxygen_bond_angstrom": 2.283, "share_of_its_oxygens_on_Si": 0.39, "share_of_its_oxygens_on_Hf": 0.56}, "Zr": {"effective_coordination_number": 5.42, "oxygen_bond_angstrom": 2.089, "share_of_its_oxygens_on_Si": 0.59, "share_of_its_oxygens_on_Hf": 0.41}}, "Si_O_Si_bridges": 38, "oxygens_on_one_Si": 20, "O_O_bonds": 0}, "structure_from_the_learned_potentials": {"cell_angstrom": [10.5, 10.5, 29.0], "elements": "O O Si O O O O O O O Si O O O Si Si O O Si Si O O Si Si O O Si O Si Si O Si Si Si Si Si O Si Si O Si O Si O O O O O Si O O O O O O Si O O O O O O O Si O O Si O O O O O Hf O O Hf O O O O O Hf Hf Hf O Hf O O O O Hf O O O Hf O O Hf Hf O O O O O O O Hf O O O Hf Hf Hf O O O O O O O O Hf O O O Hf Hf Hf O Hf O Hf O O Hf O O O O Hf Hf Hf O O O Zr O O Tb O O O O Tb Zr Tb O Zr Tb O O O O Zr O O", "tags": "0101110100101101000010010111110001110000000001010000111101111101111110002112122122111122222122111122112112122111211221212211211212222112112212211111111111111111111111", "positions_angstrom": [[8.918, 8.432, 8.264], [3.142, 0.068, 12.567], [9.775, 1.052, 7.03], [3.337, 2.174, 11.262], [0.02, 8.733, 10.095], [5.46, 0.582, 11.007], [4.837, 8.443, 7.862], [0.284, 6.238, 11.687], [6.283, 1.078, 8.478], [0.777, 1.049, 6.443], [6.545, 6.103, 13.976], [5.702, 6.305, 5.433], [0.62, 0.564, 11.098], [5.154, 6.662, 9.876], [7.134, 6.383, 6.306], [3.558, 7.926, 15.84], [3.78, 4.45, 5.178], [2.109, 9.531, 5.318], [1.842, 8.138, 6.159], [5.511, 2.351, 7.832], [10.409, 4.803, 14.498], [2.535, 3.349, 7.132], [4.111, 5.93, 5.829], [8.596, 3.349, 10.282], [6.579, 3.515, 7.609], [8.156, 5.816, 13.88], [0.433, 1.486, 9.822], [4.594, 4.536, 11.399], [10.291, 7.767, 11.415], [8.878, 8.835, 9.816], [4.159, 5.885, 7.453], [8.142, 3.76, 7.331], [2.794, 3.078, 8.701], [8.482, 0.176, 15.141], [3.158, 3.801, 11.295], [9.375, 5.99, 14.944], [8.94, 2.442, 6.73], [2.239, 0.499, 6.016], [9.228, 8.556, 6.673], [8.087, 7.658, 5.904], [5.133, 6.892, 8.296], [8.111, 5.044, 6.306], [3.501, 2.99, 5.867], [4.367, 2.756, 8.901], [4.866, 2.257, 6.358], [10.195, 2.82, 10.444], [2.849, 6.98, 5.51], [7.599, 2.086, 10.404], [3.508, 9.333, 8.191], [3.264, 0.193, 7.297], [6.653, 6.576, 7.848], [2.259, 8.384, 7.728], [5.979, 6.403, 12.482], [3.474, 6.943, 11.724], [2.169, 4.54, 12.389], [3.799, 0.536, 11.127], [0.204, 7.961, 6.216], [2.491, 4.205, 9.825], [8.787, 9.317, 16.11], [9.348, 0.051, 13.8], [7.765, 10.003, 10.02], [2.208, 7.942, 16.798], [8.663, 4.085, 8.842], [6.747, 0.77, 10.018], [3.484, 10.017, 9.762], [8.483, 4.274, 11.544], [4.85, 6.141, 11.375], [1.796, 1.857, 9.063], [2.391, 4.899, 16.603], [9.102, 10.183, 6.421], [2.8, 1.732, 5.085], [9.939, 0.973, 8.65], [10.49, 7.963, 23.488], [5.321, 10.339, 20.273], [8.814, 4.787, 20.179], [6.989, 2.715, 23.491], [1.623, 10.378, 20.284], [1.742, 4.008, 23.862], [3.489, 1.24, 22.101], [3.441, 6.044, 18.875], [10.488, 9.214, 21.905], [3.49, 2.713, 23.489], [4.318, 3.969, 15.924], [10.49, 8.866, 19.718], [0.098, 10.116, 18.03], [8.781, 6.249, 18.361], [8.74, 1.569, 23.915], [3.489, 6.49, 22.103], [6.991, 6.49, 22.102], [8.738, 9.258, 23.863], [8.74, 5.377, 22.39], [8.723, 10.319, 20.055], [10.49, 6.492, 22.099], [1.738, 1.567, 23.913], [1.607, 1.049, 18.483], [6.549, 7.538, 14.751], [1.428, 9.952, 14.956], [0.174, 3.816, 19.818], [3.49, 7.964, 23.49], [5.239, 1.567, 23.914], [1.804, 7.921, 19.603], [0.698, 2.151, 13.587], [10.489, 1.241, 22.102], [1.682, 5.102, 20.285], [1.877, 1.538, 16.621], [5.24, 6.817, 23.915], [1.693, 6.278, 18.018], [6.989, 9.213, 21.906], [10.489, 3.964, 21.908], [7.414, 2.252, 18.726], [6.975, 9.004, 19.699], [8.733, 0.882, 18.135], [6.991, 7.962, 23.49], [5.141, 7.949, 19.592], [10.417, 7.571, 17.91], [5.235, 4.008, 23.863], [8.736, 4.01, 23.865], [3.407, 0.015, 18.387], [6.99, 1.24, 22.103], [5.088, 2.706, 20.032], [8.742, 6.817, 23.915], [5.239, 0.127, 22.39], [8.746, 7.73, 19.893], [10.212, 2.09, 18.862], [3.489, 3.964, 21.905], [3.599, 4.144, 19.75], [6.828, 3.797, 19.843], [1.738, 0.128, 22.387], [5.364, 5.253, 20.319], [5.239, 5.378, 22.39], [5.239, 9.258, 23.863], [8.738, 0.129, 22.39], [6.989, 3.962, 21.907], [4.72, 7.103, 16.643], [3.472, 9.128, 19.837], [1.738, 9.258, 23.861], [0.045, 5.006, 18.22], [7.088, 5.121, 18.359], [3.49, 9.212, 21.906], [10.49, 2.714, 23.491], [0.295, 8.784, 16.133], [1.739, 5.378, 22.39], [1.738, 6.817, 23.915], [4.825, 2.014, 16.307], [0.782, 8.46, 12.545], [6.475, 8.826, 16.15], [4.364, 9.36, 15.741], [6.89, 10.228, 18.016], [1.108, 3.264, 15.534], [4.732, 4.163, 17.932], [6.875, 10.494, 15.052], [3.077, 7.226, 14.486], [10.374, 7.299, 14.888], [3.418, 0.837, 15.003], [5.41, 6.295, 18.356], [10.413, 4.038, 12.411], [5.659, 4.994, 14.799], [1.995, 6.712, 12.893], [5.295, 1.324, 18.356], [7.084, 7.669, 17.935], [8.936, 1.375, 16.173], [2.122, 2.778, 19.375], [8.65, 7.839, 11.147], [0.748, 0.214, 13.057], [3.088, 3.037, 14.691], [8.755, 5.91, 16.408]]}, "structure_after_r2SCAN": {"cell_angstrom": [10.5, 10.5, 29.0], "elements": "O O Si O O O O O O O Si O O O Si Si O O Si Si O O Si Si O O Si O Si Si O Si Si Si Si Si O Si Si O Si O Si O O O O O Si O O O O O O Si O O O O O O O Si O O Si O O O O O Hf O O Hf O O O O O Hf Hf Hf O Hf O O O O Hf O O O Hf O O Hf Hf O O O O O O O Hf O O O Hf Hf Hf O O O O O O O O Hf O O O Hf Hf Hf O Hf O Hf O O Hf O O O O Hf Hf Hf O O O Zr O O Tb O O O O Tb Zr Tb O Zr Tb O O O O Zr O O", "tags": "0101110100101101000010010111110001110000000001010000111101111101111110002112122122111122222122111122112112122111211221212211211212222112112212211111111111111111111111", "positions_angstrom": [[8.918, 8.432, 8.264], [3.338, 0.011, 12.508], [9.775, 1.052, 7.03], [3.433, 2.131, 11.24], [0.161, 8.678, 9.976], [5.568, 0.527, 10.975], [4.837, 8.443, 7.862], [0.474, 6.206, 11.618], [6.283, 1.078, 8.478], [0.777, 1.049, 6.443], [7.052, 5.984, 13.753], [5.702, 6.305, 5.433], [0.721, 0.495, 11.01], [5.21, 6.629, 9.863], [7.134, 6.383, 6.306], [4.093, 7.776, 15.685], [3.78, 4.45, 5.178], [2.109, 9.531, 5.318], [1.842, 8.138, 6.159], [5.511, 2.351, 7.832], [10.853, 4.712, 14.471], [2.535, 3.349, 7.132], [4.111, 5.93, 5.829], [8.635, 3.324, 10.263], [6.579, 3.515, 7.609], [8.698, 5.725, 13.675], [0.464, 1.47, 9.792], [4.725, 4.469, 11.363], [10.512, 7.747, 11.328], [8.998, 8.818, 9.814], [4.159, 5.885, 7.453], [8.142, 3.76, 7.331], [2.794, 3.078, 8.701], [8.95, 0.014, 15.018], [3.27, 3.763, 11.299], [9.86, 5.944, 14.813], [8.94, 2.442, 6.73], [2.239, 0.499, 6.016], [9.228, 8.556, 6.673], [8.087, 7.658, 5.904], [5.133, 6.892, 8.296], [8.111, 5.044, 6.306], [3.501, 2.99, 5.867], [4.367, 2.756, 8.901], [4.866, 2.257, 6.358], [10.235, 2.794, 10.434], [2.849, 6.98, 5.51], [7.661, 2.055, 10.382], [3.508, 9.333, 8.191], [3.264, 0.193, 7.297], [6.653, 6.576, 7.848], [2.259, 8.384, 7.728], [6.316, 6.264, 12.331], [3.699, 6.876, 11.79], [2.327, 4.501, 12.432], [3.924, 0.52, 11.057], [0.204, 7.961, 6.216], [2.523, 4.176, 9.868], [9.327, 9.137, 15.933], [9.715, -0.072, 13.628], [7.878, 9.988, 10.022], [2.776, 7.824, 16.686], [8.663, 4.085, 8.842], [6.839, 0.734, 9.976], [3.529, 10.013, 9.745], [8.511, 4.24, 11.528], [5.039, 6.065, 11.362], [1.819, 1.847, 9.04], [3.002, 4.766, 16.418], [9.102, 10.183, 6.421], [2.8, 1.732, 5.085], [9.939, 0.973, 8.65], [11.129, 7.765, 23.283], [5.937, 10.162, 20.078], [9.443, 4.624, 19.998], [7.629, 2.517, 23.286], [2.251, 10.216, 20.079], [2.382, 3.81, 23.658], [4.129, 1.042, 21.896], [4.053, 5.872, 18.685], [11.127, 9.016, 21.7], [4.129, 2.515, 23.284], [4.895, 3.805, 15.702], [11.112, 8.692, 19.54], [0.713, 9.946, 17.834], [9.379, 6.1, 18.222], [9.379, 1.371, 23.71], [4.129, 6.292, 21.898], [7.63, 6.292, 21.898], [9.377, 9.06, 23.658], [9.379, 5.179, 22.185], [9.358, 10.136, 19.878], [11.13, 6.294, 21.894], [2.378, 1.369, 23.708], [2.228, 0.892, 18.27], [7.092, 7.415, 14.532], [1.858, 9.85, 14.825], [0.791, 3.646, 19.599], [4.129, 7.766, 23.285], [5.878, 1.369, 23.709], [2.426, 7.752, 19.442], [1.002, 2.1, 13.449], [11.128, 1.043, 21.897], [2.294, 4.933, 20.069], [2.447, 1.422, 16.42], [5.88, 6.619, 23.71], [2.297, 6.106, 17.851], [7.628, 9.015, 21.701], [11.128, 3.766, 21.703], [8.039, 2.076, 18.554], [7.568, 8.825, 19.517], [9.343, 0.707, 17.986], [7.63, 7.764, 23.285], [5.734, 7.77, 19.412], [11.015, 7.4, 17.777], [5.875, 3.81, 23.658], [9.375, 3.812, 23.66], [4.019, -0.152, 18.175], [7.629, 1.042, 21.898], [5.703, 2.544, 19.792], [9.381, 6.619, 23.71], [5.879, -0.071, 22.185], [9.356, 7.559, 19.739], [10.836, 1.899, 18.707], [4.129, 3.766, 21.7], [4.218, 3.97, 19.536], [7.452, 3.619, 19.643], [2.378, -0.07, 22.182], [5.99, 5.076, 20.112], [5.879, 5.18, 22.186], [5.878, 9.06, 23.658], [9.377, -0.069, 22.185], [7.628, 3.764, 21.702], [5.304, 6.998, 16.476], [4.09, 8.96, 19.631], [2.377, 9.06, 23.656], [0.625, 4.83, 17.999], [7.709, 4.941, 18.174], [4.129, 9.014, 21.701], [11.129, 2.516, 23.286], [0.846, 8.662, 16.01], [2.378, 5.18, 22.186], [2.378, 6.619, 23.71], [5.372, 1.875, 16.089], [1.064, 8.426, 12.404], [6.999, 8.629, 15.996], [4.882, 9.203, 15.527], [7.508, 10.047, 17.853], [1.693, 3.168, 15.282], [5.346, 4.025, 17.705], [7.343, 10.336, 14.986], [3.512, 7.052, 14.395], [10.954, 7.179, 14.689], [3.92, 0.669, 14.804], [6.016, 6.108, 18.16], [10.483, 4.064, 12.367], [6.257, 4.85, 14.624], [2.181, 6.65, 12.921], [5.915, 1.157, 18.104], [7.666, 7.499, 17.799], [9.448, 1.196, 16.038], [2.74, 2.63, 19.133], [8.852, 7.859, 11.179], [1.1, 0.169, 12.926], [3.664, 2.899, 14.44], [9.218, 5.949, 16.25]]}, "notes_on_the_results": {"known_limit": "Where our DFT code holds a lanthanide's 4f shell in the core, it uses pslibrary's PAW files with an added f projector. That projector was set by agreement with VASP, so a repeat in VASP isn't wholly independent. "}, "run_times": ["melt and quench of 2 cells with the learned potential PET-MAD, 64 runs (166 atoms): 2,493 to 5,575 s each on 4 vCPUs (AMD EPYC, Intel Xeon).", "r²SCAN relaxation in our DFT code, 127 runs (166 atoms): 112 to 939 s each on 16 vCPUs (AMD EPYC, Intel Xeon).", "HSE06 single point in our DFT code, 4 runs (166 atoms): 434 to 899 s each on 16 vCPUs (AMD EPYC, Intel Xeon)."]}